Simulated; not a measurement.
{"formula": "GdFeTeO6", "space_group": "P-31c", "property": "magnetic ground state among collinear orders", "method": {"name": "r²SCAN+U (U = 2.5 eV on Fe)", "program": "dft", "known_error": "On oxides and halides with a U in our tests, it told rightly whether a magnet has a net moment or is an antiferromagnet in 158 of 184, missed measured ordered moments by 0.3 μB on average, and gave an order to 10 of 11 that really have none. Its competing phases and elements may have used any of our builds. Put on one zero, their energies agreed within 0.13 meV per atom in nine of ten, but about one magnetic run in fifty ended in another state."}, "notes": ["The moments are spins alone, and a site's is that within a sphere whose radius is about 0.4 of its atom's shortest bond.", "The values with spin–orbit coupling rest on a further run, with no atom moved and the spins started along c. All the others leave it out.", "In our tests on oxides, the gap in r²SCAN with a U missed measured ones by 0.5 eV on average, and was about as often too wide as too narrow."], "caution": "Some of these results are doubtful; see the notes after them.", "structure": {"cell": {"a": 5.181, "c": 9.875}, "sites": [["Gd", "2b", 0, 0, 0], ["Fe", "2c", "1/3", "2/3", 0.25], ["Te", "2d", "2/3", "1/3", 0.25], ["O", "12i", 0.0145, 0.371, 0.6408]], "relaxed_in": "r²SCAN+U (U = 2.5 eV on Fe)", "starting_structure": "a guess, made by putting other elements into another crystal's structure, and relaxing or resizing it with learned potentials"}, "values": {"magnetic_order": "antiferromagnetic", "kind_of_order_is_decided_in_this_method": false, "net_moment_μB_per_formula_unit": 0.0, "site_moments_μB": {"Gd": [6.88, -6.88], "Fe": [4.02, -4.02], "O": [0.09, -0.09]}, "with_spin_orbit": {"sizes_of_spin_moments_μB": {"Gd": 6.85, "Fe": 4.02}}, "without_it_on_the_same_k_points": {"sizes_of_spin_moments_μB": {"Gd": 6.88, "Fe": 4.02}}, "list_of_orders": [{"order": "the ground state's order (spins opposed in 2/3 of the Fe–Fe pairs at 5.18 Å, 1/3 at 5.77 Å, all of the Gd–Gd pairs at 4.94 Å and half of the Fe–Gd pairs at 3.88 Å)", "energy_meV_per_magnetic_atom": -1.3}, {"order": "spins opposed in 2/3 of the Fe–Fe pairs at 5.18 Å, 2/3 at 5.77 Å, none of the Gd–Gd pairs at 4.94 Å and 2/3 of the Fe–Gd pairs at 3.88 Å", "energy_meV_per_magnetic_atom": -1.0}, {"order": "spins opposed in none of the Fe–Fe pairs at 5.18 Å, all at 5.77 Å, all of the Gd–Gd pairs at 4.94 Å and half of the Fe–Gd pairs at 3.88 Å", "energy_meV_per_magnetic_atom": -0.8}, {"order": "Fe opposed to Gd (spins opposed in none of the Fe–Fe pairs at 5.18 Å, none at 5.77 Å, none of the Gd–Gd pairs at 4.94 Å and all of the Fe–Gd pairs at 3.88 Å)", "energy_meV_per_magnetic_atom": -0.8}, {"order": "parallel spins", "energy_meV_per_magnetic_atom": 0}]}, "ground_state": {"method": "r²SCAN+U", "program": "dft", "energy_above_hull_meV_per_atom": 0}, "notes_on_the_results": {"notes": ["By their coarse meshes of k-points, the list's energies can be several meV off.", "The magnetic order is undecided, since the lowest states are too close to rank with confidence. One of them has a net moment of 7.0 μB per formula unit, and the values are for another. Fe spins are opposed in 2/3 of the Fe–Fe pairs at 5.18 Å and in 1/3 at 5.77 Å. Gd spins are opposed in all of the Gd–Gd pairs at 4.94 Å and in 2/3 at 5.18 Å.", "This is the lowest state found from eight collinear starts. The list's distances and energies, per Gd or Fe atom, are from rougher runs with fewer k-points, on the structure relaxed from parallel spins. With the full k-points, and relaxed only where that promised a gain, this state lies 1.3 meV per Gd or Fe atom below parallel spins. Relaxing this order promised next to no gain, so its structure is the one to which the parallel start relaxed. In the rougher runs, an opposed order at −1.3 meV per Gd or Fe atom has a gap in r²SCAN+U that is 0.33 eV wider than parallel spins'. The list leaves out further states, from −0.8 up."]}}